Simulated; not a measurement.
{"series": "Single impacts of F at 25 eV on bare Si(100), with buckled dimers (p(2×2)), after adding 13.5 F per nm², along the normal", "what_changes": "the aim", "about": "These values are gathered from the members' own records, and the series may have further members that aren't given here. A pair of members is compared in the methods that have both. The methods disagree on it if two put it in opposite orders, each by more than any stated margin, and it's otherwise too close to tell if one is within that margin. Signs are counted likewise. A percentage is null where the mean size is within the margin. Agreement between methods doesn't show that they're right.", "quantities": [{"quantity": "the projectile's greatest depth beneath the host's highest atom, in Å", "methods_and_checks": ["Each value is from one trajectory of a neutral atom into a slab at rest, by Born–Oppenheimer dynamics in VASP in the functional that is named. It hasn't been checked against measurements."], "members": [{"member": "a point 0.1 Å from the highest Si atom", "r²SCAN": -1.06}, {"member": "point 1 of an evenly scattered sequence", "note": "Its own record lists a doubt.", "r²SCAN": 1.69}]}, {"quantity": "the greatest kinetic energy of any of the slab's atoms, in eV", "methods_and_checks": ["Each value is from one trajectory of a neutral atom into a slab at rest, by Born–Oppenheimer dynamics in VASP in the functional that is named. It hasn't been checked against measurements."], "members": [{"member": "a point 0.1 Å from the highest Si atom", "r²SCAN": 11.2}, {"member": "point 1 of an evenly scattered sequence", "note": "Its own record lists a doubt.", "r²SCAN": 8.32}]}, {"quantity": "the potential energy at the step with the greatest force on the projectile, in eV", "methods_and_checks": ["Single points in VASP on structures from one r²SCAN trajectory for each member, counted from the slab at rest and the projectile far away. All the methods share those structures, and what an impact leaves is partly chance, so their agreement doesn't make a jump between members a trend. No such energy has been checked against a measurement."], "members": [{"member": "a point 0.1 Å from the highest Si atom", "r²SCAN": 14.93, "r²SCAN+rVV10": 14.86, "PBEsol": 14.4, "RPBE": 15.78}, {"member": "point 1 of an evenly scattered sequence", "note": "Its own record lists a doubt.", "r²SCAN": 9.53, "r²SCAN+rVV10": 9.45, "PBEsol": 8.61, "RPBE": 9.62, "HSE06": 9.65}], "agreement": {"margin": 0.2, "all methods": {"on_each_member's_sign": {"agree": 2, "disagree": 0}, "on_each_pair's_order": {"agree": 1, "disagree": 0}}, "r²SCAN+rVV10 against r²SCAN": {"on_each_member's_sign": {"agree": 2, "disagree": 0}, "on_each_pair's_order": {"agree": 1, "disagree": 0}, "mean_difference": -0.075, "mean_absolute_difference_as_percent_of_the_mean_size": 0.6, "mean_absolute_difference_in_changes_between_members_as_percent_of_their_mean_size": 0.2}, "PBEsol against r²SCAN": {"on_each_member's_sign": {"agree": 2, "disagree": 0}, "on_each_pair's_order": {"agree": 1, "disagree": 0}, "mean_difference": -0.725, "mean_absolute_difference_as_percent_of_the_mean_size": 5.9, "mean_absolute_difference_in_changes_between_members_as_percent_of_their_mean_size": 7.2}, "RPBE against r²SCAN": {"on_each_member's_sign": {"agree": 2, "disagree": 0}, "on_each_pair's_order": {"agree": 1, "disagree": 0}, "mean_difference": 0.47, "mean_absolute_difference_as_percent_of_the_mean_size": 3.8, "mean_absolute_difference_in_changes_between_members_as_percent_of_their_mean_size": 14.1}}}, {"quantity": "the lasting energy of the relaxed slab and of all that left it, in eV"}]}